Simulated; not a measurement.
{"formula": "La2Pt4CuSi3", "space_group": "P-4m2", "property": "relaxed structure and formation energy", "method": {"name": "r²SCAN", "program": "our DFT code", "known_error": "On alloys and other crystals with few anions or none in our tests, it missed measured formation enthalpies by 0.05 eV per atom and volumes by 1.5% on average. Its competing phases and elements may have used any of our builds. Put on one zero, their energies agreed within 0.13 meV per atom in nine of ten, but about one magnetic run in fifty ended in another state."}, "notes": ["A learned potential took the relaxation's first steps, and DFT finished it. No distortion of lower symmetry was looked for, except any that an order of spins or orbitals brings, so the crystal may be unstable against one.", "The values with spin–orbit coupling rest on a further run, with no atom moved. All the others leave it out. In our tests on six compounds, our DFT code and VASP differed by 0.01 eV per atom on average in the coupling's effect on the formation energy.", "The hull is built from a list of measured and predicted phases of these elements, in the same method. Most of those were relaxed by a learned potential and then loosely by DFT, which in a few left the potential's cell as it was.", "In our tests the cohesive energies of 22 transition metals missed by 0.4 eV per atom on average, and a compound carries its elements' errors in proportion.", "The states at the Fermi level are averaged over about 0.1 eV.", "A label such as Pt1 counts that element's sites, in the structure's order.", "The formation energy is relative to double hcp La, fcc Pt, fcc Cu and diamond Si.", "Our list of phases has no other structure of this formula, so none was compared."], "values": {"formation_energy_eV_per_atom": -1.083, "energy_above_hull_meV_per_atom": 5, "cohesive_energy_eV_per_atom": 5.93, "band_gap_eV": 0.0, "states_at_fermi_level_per_eV_per_atom": 0.39, "unenhanced_sommerfeld_coefficient_mJ_per_K2_per_mol_of_atoms": 0.91, "density_g_per_cm3": 10.94, "volume_Å3_per_atom": 18.3, "magnetic_order": "none", "formation_energy_with_spin_orbit_eV_per_atom": -1.069, "band_gap_with_spin_orbit_eV": 0.0, "states_at_fermi_level_with_spin_orbit_per_eV_per_atom": 0.43, "dimensions_of_bonding": 3, "is_polar": false, "nearest_neighbours_Å": {"Pt–Si": 2.4, "Pt–Cu": 2.5, "La–Cu": 3.2}, "neighbours": {"La": "2 Cu at 3.20 Å, 6 Si (2 at 3.20 and 4 at 3.31 Å) and 8 Pt (4 at 3.23 and 4 at 3.35 Å) [1 more Si at 3.82 Å]", "Pt1 and Pt2": "4 Si at 2.49 Å, 4 Pt at 3.04 Å and 4 La at 3.35 Å", "Pt3": "3 Si (1 at 2.40 and 2 at 2.50 Å), 2 Cu at 2.50 Å and 4 La at 3.23 Å", "Cu": "4 Pt at 2.50 Å, 4 Si at 3.04 Å and 4 La at 3.20 Å", "Si1": "4 Pt at 2.50 Å, 4 Cu at 3.04 Å and 4 La at 3.20 Å", "Si2": "5 Pt (1 at 2.40 and 4 at 2.49 Å) and 4 La at 3.31 Å [1 more La at 3.82 Å]"}, "shortest_distances_of_other_pairs_Å": {"Si–Si": 3.95}, "lowest_mixture_of_other_formulas": [{"formula": "LaPt2Si2", "space_group": "P4/nmm", "share_of_atoms": 0.5, "formation_energy_eV_per_atom": -1.189, "structure_is_from": "the Materials Project"}, {"formula": "LaPt2Si", "space_group": "Cmcm", "share_of_atoms": 0.4, "formation_energy_eV_per_atom": -1.232, "structure_is_from": "OQMD"}, {"formula": "Cu", "share_of_atoms": 0.1}], "energy_above_that_mixture_meV_per_atom": 5}, "structure": {"cell": {"a": 4.305, "c": 9.875}, "sites": [["La", "2g", 0, 0.5, 0.2599], ["Pt", "1a", 0, 0, 0], ["Pt", "1b", 0.5, 0.5, 0], ["Pt", "2g", 0, 0.5, 0.6298], ["Cu", "1c", 0.5, 0.5, 0.5], ["Si", "1d", 0, 0, 0.5], ["Si", "2g", 0, 0.5, 0.8729]], "relaxed_in": "r²SCAN", "before_relaxation": {"source": "a calculated one from the Alexandria database", "space_group": "P-4m2", "cell": {"a": 4.331, "c": 9.91}, "sites": [["La", "2g", 0, 0.5, 0.2601], ["Pt", "1a", 0, 0, 0], ["Pt", "1b", 0.5, 0.5, 0], ["Pt", "2g", 0, 0.5, 0.6311], ["Cu", "1c", 0.5, 0.5, 0.5], ["Si", "1d", 0, 0, 0.5], ["Si", "2g", 0, 0.5, 0.8732]]}}, "notes_on_the_results": {"notes": ["No lower state came from starting with parallel or opposed spins."]}, "run_times": {"relaxation_and_ground_state": ["The learned potential PET-MAD, first guess at the structure, which DFT may not use (10 atoms): 10 s on 4 vCPUs (AMD EPYC).", "Our DFT code, r²SCAN single point, 9 runs (10 atoms): from 13 s (196 k-points, light settings) to 37 s (486 k-points) on 4 vCPUs (AMD EPYC), summing to 3.2 min.", "Our DFT code, r²SCAN single point, 3 runs (20 atoms, spin-polarised, light settings): from 18 s (98 k-points) to 37 s (128 k-points) on 16 vCPUs (AMD EPYC), summing to 78 s.", "Our DFT code, r²SCAN relaxation (10 atoms, 216 k-points, 5 steps): 12 s on 16 vCPUs (AMD EPYC).", "Our DFT code, r²SCAN single point with band energies (10 atoms, 256 k-points, bands at 126 k-points): 17 s on 16 vCPUs (AMD EPYC).", "Our DFT code, r²SCAN single point with density of states (10 atoms, 147 k-points, 1,176-point k-mesh for the density of states): 25 s on 4 vCPUs (AMD EPYC).", "Our DFT code, r²SCAN+SOC single point with density of states (10 atoms, 147 k-points, 1,176-point k-mesh for the density of states): 34 s on 16 vCPUs (AMD EPYC).", "Together these used 53 vCPU-minutes."]}}